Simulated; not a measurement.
{"formula": "Y2H2BrCl3", "space_group": "P3m1", "property": "orbital make-up of the electronic states", "method": {"name": "r²SCAN+rVV10, with Löwdin's projections of the states", "program": "our DFT code", "known_error": "In our tests on 61 crystals, our DFT code and VASP agreed within 0.05 eV on a centre and 1 point on a share nine times in ten, but another choice of orbitals often changes a share by 10 to 60% of itself, and typically moves a centre by 0.1 eV, or by 0.3 for an early metal's d and 0.7 for a metal's p."}, "notes": ["Our DFT code projects the states on free atoms' orbitals, made orthogonal by Löwdin's method, and our own script averages over energy, so counts and shares are approximate.", "A shell's centre is the mean energy of the middle 80% of its filled states, over all its element's atoms, and its marks are the means around their 10% and 90% points. Its count includes its share of the bonds, so a formally empty shell has one too.", "Energies are from the valence-band top, and states are counted down to −12 eV, or −17 for Y 4d, Br 4p and Cl 3p. A shell may have gaps between its marks, so its centre is a mean and needn't be a level. Weight in a distant band can pull a mark far out, and the centre too.", "The shares of the highest filled and the lowest empty state are means over any states that are degenerate with them. Those within 0.3 eV can differ, since a flatter band nearby can outweigh that state.", "The rest of the states lies in shells that aren't named, such as most elements' outer s, or in no orbital, as between the atoms. Most metals' empty p shells aren't projected on, so their neighbours' counts and shares take in part of that weight.", "The d shell of Y is wide enough to take in part of the neighbours' states, so its weight in the filled states can be too high.", "These states are calculated without spin–orbit coupling, which would split Br 4p.", "The remaining notes are on the crystal's structure and ground state.", "The gap of a halide in r²SCAN+rVV10 is typically 25 to 35% too narrow, by our tests."], "structure": {"cell": {"a": 3.751, "c": 13.212}, "sites": [["Y", "1a", 0, 0, 0], ["Y", "1a", 0, 0, 0.4877], ["H", "1b", "1/3", "2/3", 0.4878], ["H", "1c", "2/3", "1/3", 0.9984], ["Br", "1b", "1/3", "2/3", 0.8534], ["Cl", "1b", "1/3", "2/3", 0.1314], ["Cl", "1c", "2/3", "1/3", 0.3557], ["Cl", "1c", "2/3", "1/3", 0.6198]], "relaxed_in": "r²SCAN+rVV10", "starting_structure": "a calculated one from the Open Quantum Materials Database"}, "values": {"filled_shells": {"Y 4d": {"electrons_per_atom": 1.8, "centre_eV": null, "lower_mark_eV": null, "upper_mark_eV": -0.8}, "H 1s": {"electrons_per_atom": 1.2, "centre_eV": -2.04, "lower_mark_eV": -4.2, "upper_mark_eV": -0.5}, "Br 4p": {"electrons_per_atom": 5.3, "centre_eV": -1.7, "lower_mark_eV": -3.2, "upper_mark_eV": -0.7}, "Cl 3p": {"electrons_per_atom": 5.4, "centre_eV": -2.51, "lower_mark_eV": -3.7, "upper_mark_eV": -1.4}}, "shares_within_0.3_eV_of_the_valence_band_top_percent": {"Br 4p": 40, "H 1s": 28, "Cl 3p": 18, "Y 4d": 12, "the rest": 2}, "shares_within_0.3_eV_of_the_conduction_band_bottom_percent": {"Y 4d": 77, "Cl 3p": 9, "Br 4p": 4, "H 1s": 1, "the rest": 8}, "shares_of_the_highest_filled_state_percent": {"H 1s": 34, "Br 4p": 30, "Cl 3p": 28, "Y 4d": 6, "the rest": 3}, "shares_of_the_lowest_empty_state_percent": {"Y 4d": 66, "H 1s": 5, "Cl 3p": 1, "the rest": 27}}, "ground_state": {"method": "r²SCAN+rVV10", "program": "our DFT code", "energy_above_hull_meV_per_atom": 1, "magnetic_order": "none"}, "notes_on_the_results": {"notes": ["Part of Y 4d lies far down, among the s bands, which pull its lower mark down to −10.7 eV, and can pull its centre too, which comes out at −2.82 eV, so neither is given as a value."]}, "run_times": {"this_property": ["Our DFT code, r²SCAN+rVV10 single point with density of states (8 atoms, 192 k-points, 1,445-point k-mesh for the density of states): 12 s on 16 vCPUs (Intel Xeon)."]}}